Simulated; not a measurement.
{"material": "amorphous SiO₂/largely crystalline HfO₂ with an oxide layer of 50% In and 50% La, at 10.9×10¹⁴ cations/cm²", "family": "thinner and thicker dipole layers between amorphous silica and largely crystalline hafnia", "design": {"dopant": "In", "codopant": "La", "share": 50, "cations": 12}, "added_cations_1e14_per_cm2": {"In": 5.44, "La": 5.44}, "method": "Learned potentials made this structure. NEP89 quenched the two films, and PET-MAD relaxed them, and then, with every mass set to 25 u, melted the middle of the stack at 5000 K, held it at 3200 K for 4.5 ps, cooled it to 1400 K in 9 ps and then to 100 K, and relaxed it. r²SCAN at 500 eV (PAW, Γ point, dipole correction) then relaxed it for up to 12 steps, towards 0.12 eV/Å. Atoms tagged 0 stayed where the potentials put them, and those tagged 2 moved as one body. The undoped stacks' and crystalline oxides' values were calculated beforehand in the DFT code, with the same PAW files. A threshold shift is the vacuum step of a blank, which is the same stack with a layer of HfO₂, less this stack's. The blank's layer has as many cations as this one. What HSE06 adds to the blank is taken from a blank with eight. No cell was tested for whether bonds still join the silica to the hafnia.", "check_against_measurements": "At this dose the method failed its check. With La, Al and Y, mean shifts from the blank were 0.37 V off, where predicting no shift gives 0.29, though the three came out in the measured order. From the stack with no layer, which wasn't the check's zero, they were 0.20 V off. The measured values were interpolated or scaled from other doses, and the other elements and quantities are unchecked at this one. No measured shift was compared for In. Measured with La alone, in other stacks: −55 mV for each 10¹⁴/cm² (Suarez-Segovia et al., IEEE Electron Device Letters), and −0.35 V from a cap of unknown dose (Sato et al., VLSI Symposium 2008).", "limits": "There is no silicon channel, gate metal or fixed charge, and the layer was put at the interface by hand. The potentials have no explicit long-range electrostatics. PET-MAD's energies favour large dipoles more than r²SCAN's do, so it probably exaggerates differences between layers. The slab's free faces can set its gap. The melt's height is fixed by an assumed volume for each oxide, which the added thickness mostly repeats.", "note": "This is one small glass. Its step scatters from glass to glass by 0.6 to 1.2 V, depending on the layer, so only the mean of many is a prediction. A state's shares are as the DFT code divides it among the atoms, and another division would give other shares.", "zero_of_the_shifts": "The blank only adds HfO₂ to HfO₂, which should shift nothing, yet its vacuum step lies 0.41 ± 0.05 V from that of the stack with no layer, for an unknown cause. So the zero of these shifts is unsure by about that much, and those from the blank were mostly more negative than the measured ones.", "threshold_shift_of_all_cells_V": {"mean": -0.712, "standard_error": 0.066, "cells": 126, "mean_from_the_stack_with_no_layer": -0.309}, "r2SCAN": {"vacuum_step_hafnia_less_silica_eV": -0.153, "slab_gap_eV": 2.708, "highest_filled_state_shares": {"O": 0.94, "Si": 0.0, "Hf": 0.04, "La": 0.01, "In": 0.01}, "lowest_empty_state_shares": {"O": 0.57, "Si": 0.07, "Hf": 0.01, "La": 0.03, "In": 0.32}, "threshold_shift_V": -0.959, "largest_force_left_eV_per_angstrom": 0.081, "dopants": {"In": {"effective_coordination_number": 4.99, "oxygen_bond_angstrom": 2.147, "share_of_its_oxygens_on_Si": 0.37, "share_of_its_oxygens_on_Hf": 0.56}, "La": {"effective_coordination_number": 5.12, "oxygen_bond_angstrom": 2.4, "share_of_its_oxygens_on_Si": 0.39, "share_of_its_oxygens_on_Hf": 0.57}}, "Si_O_Si_bridges": 40, "oxygens_on_one_Si": 16, "O_O_bonds": 0}, "structure_from_the_learned_potentials": {"cell_angstrom": [10.5, 10.5, 31.0], "elements": "O O O Si O Si Si Si O O O O O O Si O Si Si O O O O O O Si O Si O O Si Si Si O Si O O O Si Si O O O O O O O O Si O O O Si O Si O O O O O O Si O Si O Si O Si O Si O Si O O O O O O O Hf O O O O O O Hf Hf Hf O Hf O Hf O O Hf O O O O O O O O O O Hf O O Hf O O O O Hf O Hf Hf O O O O Hf O Hf O O Hf O O O Hf Hf O O Hf Hf Hf Hf O Hf Hf O O Hf O O O O O La In La La O In O La O La O O O O In O O O O O La In In In O", "tags": "101000111111111001111000110001010101111100111011101011100000001001110000112112112122122211111222121211211222112211112222212112211111212222212221111111111111111111111111111111", "positions_angstrom": [[4.794, 8.798, 11.286], [4.009, 0.845, 5.952], [5.047, 0.094, 17.604], [4.506, 9.771, 6.067], [3.148, 3.468, 6.419], [2.521, 4.906, 7.015], [3.364, 4.973, 9.937], [9.087, 2.943, 9.45], [4.513, 10.134, 15.003], [0.118, 0.592, 14.741], [7.886, 2.76, 10.522], [9.703, 9.821, 12.652], [1.883, 4.644, 10.486], [8.736, 6.044, 19.901], [4.024, 0.319, 16.375], [4.399, 2.02, 8.312], [7.486, 9.611, 6.258], [4.077, 2.167, 9.977], [3.584, 1.923, 16.438], [4.818, 1.126, 11.052], [7.077, 10.059, 12.054], [7.993, 0.663, 6.117], [10.472, 0.589, 6.501], [8.596, 8.468, 5.844], [5.667, 10.226, 11.17], [6.122, 6.58, 11.666], [9.773, 7.464, 6.4], [3.448, 8.718, 5.355], [9.188, 4.302, 8.529], [0.841, 4.706, 13.482], [3.411, 1.947, 7.014], [7.567, 6.256, 12.448], [0.634, 7.739, 5.51], [4.136, 3.457, 16.662], [2.069, 1.305, 7.672], [1.485, 8.751, 13.704], [9.636, 8.775, 15.039], [8.493, 9.17, 11.775], [1.357, 3.154, 10.96], [8.143, 4.989, 11.64], [2.666, 6.396, 6.307], [0.243, 10.16, 8.897], [8.904, 8.963, 10.225], [2.498, 2.086, 10.46], [4.643, 4.116, 15.293], [9.349, 5.873, 6.327], [6.168, 10.11, 9.685], [0.113, 9.63, 14.073], [0.833, 7.927, 10.373], [8.902, 1.745, 8.395], [4.386, 3.76, 10.309], [9.834, 4.478, 7.04], [3.827, 6.356, 10.689], [7.55, 3.464, 11.967], [10.484, 2.779, 10.253], [1.863, 9.152, 7.196], [10.144, 7.732, 7.976], [6.03, 9.548, 5.485], [9.42, 3.087, 6.235], [0.948, 4.583, 7.189], [9.185, 1.55, 6.795], [3.348, 5.159, 8.373], [5.146, 7.321, 10.618], [7.209, 9.273, 7.821], [2.166, 7.961, 6.081], [8.367, 2.791, 13.234], [10.291, 8.651, 9.361], [6.024, 3.545, 12.397], [1.078, 0.036, 7.557], [4.611, 9.432, 7.664], [5.838, 8.989, 8.619], [5.655, 7.423, 9.007], [0.817, 2.724, 19.927], [4.533, 6.963, 14.758], [1.755, 4.297, 25.592], [5.975, 0.786, 21.998], [0.835, 6.07, 20.005], [4.194, 0.788, 25.642], [1.46, 9.308, 18.18], [8.379, 0.763, 21.176], [1.79, 2.551, 23.636], [2.136, 7.408, 16.869], [1.754, 0.797, 25.589], [7.007, 7.792, 25.593], [0.488, 9.527, 20.113], [5.632, 4.292, 24.119], [0.383, 4.294, 24.117], [8.3, 6.04, 25.217], [0.627, 4.345, 21.931], [7.28, 2.455, 21.579], [6.316, 2.597, 19.836], [2.112, 6.059, 21.592], [0.063, 7.821, 18.258], [4.197, 4.29, 25.643], [5.631, 0.79, 24.12], [9.444, 0.793, 25.645], [3.197, 4.399, 21.822], [1.792, 9.542, 23.635], [0.218, 4.82, 17.903], [9.447, 4.292, 25.642], [2.595, 10.012, 16.61], [0.622, 7.762, 21.972], [9.763, 2.545, 23.827], [3.067, 0.756, 21.555], [3.339, 6.059, 19.614], [8.298, 9.54, 25.218], [9.768, 9.545, 23.829], [4.515, 2.54, 23.829], [9.812, 7.754, 20.279], [5.937, 5.992, 20.012], [7.042, 6.043, 23.633], [9.766, 6.043, 23.823], [8.261, 9.034, 19.557], [1.906, 5.881, 18.146], [5.894, 7.742, 21.909], [9.993, 4.361, 20.088], [8.297, 2.542, 25.22], [4.516, 9.539, 23.827], [7.043, 9.537, 23.636], [7.006, 4.294, 25.589], [1.756, 7.791, 25.586], [6.789, 9.274, 18.095], [1.792, 6.039, 23.63], [4.669, 7.677, 20.128], [8.49, 4.108, 21.474], [4.517, 6.04, 23.826], [0.38, 0.796, 24.119], [9.05, 2.795, 19.004], [8.418, 7.79, 21.794], [6.006, 4.246, 22.011], [1.957, 9.571, 21.538], [2.077, 2.629, 21.506], [9.448, 7.79, 25.639], [0.627, 0.85, 21.982], [0.383, 7.791, 24.114], [5.635, 7.79, 24.12], [3.047, 6.039, 25.215], [3.046, 2.542, 25.218], [4.196, 7.789, 25.643], [7.327, 5.963, 21.495], [3.048, 9.539, 25.217], [7.04, 2.541, 23.636], [7.003, 0.791, 25.589], [7.245, 9.49, 21.485], [7.213, 5.782, 13.953], [8.719, 2.526, 16.134], [2.972, 9.258, 19.526], [7.955, 5.156, 16.508], [7.558, 0.502, 17.3], [9.502, 6.886, 16.423], [10.06, 0.982, 19.984], [4.545, 0.908, 19.823], [0.54, 2.658, 17.0], [2.19, 5.663, 13.296], [4.736, 4.287, 20.25], [8.31, 7.682, 12.386], [5.881, 6.224, 16.572], [5.833, 9.435, 20.018], [4.598, 5.08, 13.285], [0.468, 0.563, 18.05], [3.374, 2.826, 19.85], [5.236, 7.828, 18.13], [7.514, 8.011, 16.76], [1.048, 7.2, 12.226], [2.839, 4.291, 17.24], [1.141, 3.357, 12.564], [5.433, 3.628, 17.644], [10.228, 5.806, 12.995], [3.195, 7.814, 21.622], [8.269, 0.556, 15.085], [3.18, 8.402, 15.177], [8.532, 4.153, 14.785], [7.337, 2.616, 17.87], [0.273, 4.248, 14.938]]}, "structure_after_r2SCAN": {"cell_angstrom": [10.5, 10.5, 31.0], "elements": "O O O Si O Si Si Si O O O O O O Si O Si Si O O O O O O Si O Si O O Si Si Si O Si O O O Si Si O O O O O O O O Si O O O Si O Si O O O O O O Si O Si O Si O Si O Si O Si O O O O O O O Hf O O O O O O Hf Hf Hf O Hf O Hf O O Hf O O O O O O O O O O Hf O O Hf O O O O Hf O Hf Hf O O O O Hf O Hf O O Hf O O O Hf Hf O O Hf Hf Hf Hf O Hf Hf O O Hf O O O O O La In La La O In O La O La O O O O In O O O O O La In In In O", "tags": "101000111111111001111000110001010101111100111011101011100000001001110000112112112122122211111222121211211222112211112222212112211111212222212221111111111111111111111111111111", "positions_angstrom": [[4.759, 8.8, 11.262], [4.009, 0.845, 5.952], [5.113, 0.017, 17.355], [4.506, 9.771, 6.067], [3.148, 3.468, 6.419], [2.521, 4.906, 7.015], [3.331, 4.97, 9.932], [9.064, 2.947, 9.437], [4.559, 10.118, 14.756], [0.171, 0.632, 14.608], [7.798, 2.777, 10.413], [9.691, 9.844, 12.569], [1.839, 4.636, 10.435], [8.763, 5.904, 19.663], [4.078, 0.273, 16.148], [4.399, 2.02, 8.312], [7.486, 9.611, 6.258], [4.054, 2.16, 9.974], [3.636, 1.869, 16.234], [4.783, 1.115, 11.044], [7.056, 10.049, 12.036], [7.993, 0.663, 6.117], [10.472, 0.589, 6.501], [8.596, 8.468, 5.844], [5.64, 10.221, 11.166], [6.102, 6.59, 11.63], [9.773, 7.464, 6.4], [3.448, 8.718, 5.355], [9.188, 4.302, 8.529], [0.807, 4.712, 13.411], [3.411, 1.947, 7.014], [7.561, 6.26, 12.38], [0.634, 7.739, 5.51], [4.129, 3.413, 16.493], [2.069, 1.305, 7.672], [1.55, 8.813, 13.515], [9.782, 8.76, 14.92], [8.477, 9.177, 11.724], [1.332, 3.143, 10.933], [8.097, 5.012, 11.518], [2.666, 6.396, 6.307], [0.243, 10.16, 8.897], [8.867, 8.967, 10.17], [2.467, 2.077, 10.422], [4.713, 4.056, 15.143], [9.349, 5.873, 6.327], [6.15, 10.114, 9.681], [0.191, 9.676, 13.945], [0.815, 7.925, 10.335], [8.902, 1.745, 8.395], [4.34, 3.756, 10.321], [9.834, 4.478, 7.04], [3.793, 6.358, 10.671], [7.53, 3.482, 11.863], [10.435, 2.77, 10.275], [1.863, 9.152, 7.196], [10.144, 7.732, 7.976], [6.03, 9.548, 5.485], [9.42, 3.087, 6.235], [0.948, 4.583, 7.189], [9.185, 1.55, 6.795], [3.348, 5.159, 8.373], [5.114, 7.324, 10.604], [7.209, 9.273, 7.821], [2.166, 7.961, 6.081], [8.413, 2.788, 13.048], [10.272, 8.657, 9.35], [6.02, 3.531, 12.333], [1.078, 0.036, 7.557], [4.611, 9.432, 7.664], [5.838, 8.989, 8.619], [5.655, 7.423, 9.007], [0.841, 2.566, 19.65], [4.594, 6.934, 14.539], [1.796, 4.141, 25.324], [6.013, 0.632, 21.734], [0.861, 5.921, 19.788], [4.234, 0.632, 25.374], [1.506, 9.174, 17.919], [8.41, 0.616, 20.928], [1.831, 2.394, 23.368], [2.175, 7.356, 16.598], [1.794, 0.641, 25.321], [7.047, 7.636, 25.325], [0.525, 9.359, 19.838], [5.672, 4.135, 23.851], [0.424, 4.138, 23.849], [8.34, 5.884, 24.949], [0.673, 4.181, 21.668], [7.312, 2.311, 21.328], [6.351, 2.425, 19.577], [2.165, 5.902, 21.345], [0.184, 7.588, 18.029], [4.237, 4.134, 25.375], [5.672, 0.633, 23.852], [9.485, 0.637, 25.377], [3.248, 4.251, 21.514], [1.833, 9.386, 23.367], [0.221, 4.696, 17.701], [9.488, 4.136, 25.374], [2.66, 9.961, 16.397], [0.667, 7.621, 21.719], [9.804, 2.389, 23.559], [3.094, 0.607, 21.331], [3.359, 5.948, 19.309], [8.338, 9.384, 24.95], [9.808, 9.389, 23.561], [4.555, 2.384, 23.561], [9.855, 7.594, 20.057], [5.963, 5.862, 19.718], [7.082, 5.886, 23.366], [9.806, 5.886, 23.555], [8.322, 8.888, 19.302], [1.87, 5.829, 17.911], [5.935, 7.577, 21.639], [10.023, 4.213, 19.841], [8.337, 2.386, 24.952], [4.557, 9.383, 23.559], [7.083, 9.38, 23.368], [7.047, 4.138, 25.322], [1.796, 7.635, 25.318], [6.83, 9.171, 17.876], [1.833, 5.883, 23.362], [4.701, 7.537, 19.872], [8.519, 3.949, 21.209], [4.557, 5.884, 23.558], [0.421, 0.64, 23.851], [9.09, 2.663, 18.739], [8.46, 7.646, 21.553], [6.028, 4.097, 21.719], [1.992, 9.419, 21.278], [2.11, 2.478, 21.233], [9.488, 7.634, 25.371], [0.653, 0.692, 21.7], [0.424, 7.635, 23.846], [5.675, 7.633, 23.852], [3.088, 5.883, 24.947], [3.087, 2.385, 24.95], [4.237, 7.633, 25.375], [7.344, 5.818, 21.227], [3.088, 9.382, 24.949], [7.08, 2.384, 23.369], [7.044, 0.635, 25.322], [7.297, 9.344, 21.241], [7.243, 5.766, 13.88], [8.643, 2.414, 15.927], [3.005, 9.14, 19.273], [7.965, 5.049, 16.4], [7.61, 0.402, 17.135], [9.514, 6.774, 16.204], [10.081, 0.816, 19.731], [4.579, 0.74, 19.623], [0.534, 2.526, 16.828], [2.146, 5.682, 13.272], [4.77, 4.132, 19.909], [8.307, 7.687, 12.328], [5.9, 6.144, 16.386], [5.886, 9.28, 19.78], [4.553, 5.052, 13.167], [0.461, 0.394, 17.788], [3.395, 2.648, 19.579], [5.25, 7.762, 17.867], [7.557, 7.957, 16.503], [1.025, 7.211, 12.186], [2.808, 4.234, 16.987], [1.174, 3.353, 12.534], [5.385, 3.623, 17.527], [10.2, 5.784, 12.859], [3.237, 7.666, 21.358], [8.262, 0.396, 14.96], [3.244, 8.361, 14.981], [8.491, 4.066, 14.656], [7.336, 2.541, 17.67], [0.209, 4.266, 14.848]]}, "run_times": ["melt and quench of 2 cells with the learned potential PET-MAD, 64 runs (174 atoms): 2,218 to 4,965 s each on 4 vCPUs (AMD EPYC, Intel Xeon).", "r²SCAN relaxation, 128 runs (174 atoms): 149 to 1,180 s each on 16 vCPUs (AMD EPYC, Intel Xeon).", "HSE06 single point, 4 runs (174 atoms): 470 to 795 s each on 16 vCPUs (AMD EPYC, Intel Xeon)."]}